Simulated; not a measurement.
{"property": "hyperfine couplings of a paramagnetic defect, as ESR and ENDOR would see them", "host": "zinc-blende InP", "formula": "InP", "defect": "Ag on a site of In", "symbol": "Ag_In", "charge": 1, "spin_S": "3/2", "method": "HSE06 in the plane-wave PAW program VASP 6.6.1 (a patched build), in a supercell at a fixed spin. The starting structure and the spin came from an earlier search over sites, shapes and spins, in r²SCAN and HSE06 in our DFT code.", "no_result": "Its calculation didn't finish. So it has no couplings here, which says nothing of the real defect's.", "run_times": ["an HSE06 relaxation and hyperfine couplings in VASP, with no result as it passed its time limit: 60,004 s on 32 vCPUs (AMD EPYC)."]}